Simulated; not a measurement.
{"formula": "BaOsO3", "space_group": "Pm-3m", "property": "electric field gradients and quadrupole couplings", "method": {"name": "r²SCAN", "program": "dft", "known_error": "In our tests on 74 crystals, none a known magnet or with a U, 83 quadrupole couplings lay typically 10% from the measured ones, but small ones can be far off, and in four salts with nearly degenerate d orbitals Fe's Mössbauer splittings were mostly 1.6 to 3 times too large."}, "notes": ["The gradients are for atoms at rest. Vzz is the tensor's principal value of largest size. A coupling is the size of eQVzz/h, for the isotope's tabulated quadrupole moment Q (Stone, IAEA, INDC(NDS)-0833, 2021).", "Spin–orbit coupling is left out, which can move the gradients at and beside Os. In our tests it moved some heavy elements' by next to nothing, and Bi's in Bi₂Se₃ by over half.", "The remaining notes are on the crystal's structure and ground state.", "A real form can lie above another if it is made at high pressure or temperature. DFT can also misrank two forms, as r²SCAN puts rutile above anatase, and hcp Co above bcc.", "Without a U, r²SCAN can turn an insulating oxide or halide with moments into a metal.", "The magnetic orders were compared without spin–orbit coupling, which is strong on Os, and can change which is lowest.", "r²SCAN can give a metal moments that are too large, or that the real one lacks, and can choose the wrong order."], "caution": "Some of these results are doubtful; see the notes after them.", "values": {"sites": {"Ba": {"Vzz_1e21_V_per_m2": -1.05, "asymmetry": 0.0, "isotope": "137Ba", "quadrupole_coupling_size_MHz": 6.01, "highest_NQR_line_MHz": 3.0}, "Os": {"Vzz_1e21_V_per_m2": null}, "O": {"Vzz_1e21_V_per_m2": 12.0, "asymmetry": 0.03, "Vzz_axis": "along ⟨100⟩ (towards a neighbouring Os)", "isotope": "17O", "quadrupole_coupling_size_MHz": 7.46, "highest_NQR_line_MHz": 2.24}}}, "structure": {"cell": {"a": 4.027}, "sites": [["Ba", "1a", 0, 0, 0], ["Os", "1b", 0.5, 0.5, 0.5], ["O", "3c", 0, 0.5, 0.5]], "relaxed_in": "r²SCAN", "starting_structure": "a calculated one from the Materials Project"}, "ground_state": {"method": "r²SCAN", "program": "dft", "energy_above_hull_meV_per_atom": 96, "magnetic_order": "antiferromagnetic"}, "notes_on_the_results": {"notes": ["In 10²¹ V/m², Vzz comes out as −2.11 (asymmetry 0.00) at Os. That isn't given as a value, since this run lacks the harder PAW data that we use for that element.", "Among the atoms of O, Vzz lies along 3 different directions.", "By Löwdin's projections, O's p orbital along the axis of Vzz holds 1.48 electrons, and the two across it 1.74 each on average. These counts move charge from anions to cations, so they compare only between sites with like neighbours, and to about 0.03 electron. In our tests such counts followed large changes of a gradient, but not always those of about 10%.", "At Ba, a coarser mesh of k-points may change the gradient by up to a quarter, or by 0.04 × 10²¹ V/m² where it is small.", "The gradients are those of the magnetic state, whose order, uneven filling of the orbitals or slight distortion can give a site a gradient or an asymmetry that the structure's symmetry forbids. Where it makes a site's atoms differ, the largest is given. Vzz runs from +9.9 to +12.0 at O and from −1.05 to −0.71 at Ba. An NQR line leaves out the hyperfine field of that order, which would split it.", "The remaining notes are on the crystal's structure and ground state.", "Another structure of this formula, one built by analogy with a form of BaRuO₃, in space group P6_3/mmc, lies 46 meV per atom below the crystal.", "In its magnetic order, a distortion strains the crystal by up to 1.2%, which is averaged out in the structure that is given.", "Spin–orbit coupling takes the ground state's density of states at the Fermi level from 0.20 to 0.41 per eV per atom.", "By the formula's charges, its Os has four 5d electrons, and in an octahedron spin–orbit coupling usually leaves such an ion with no moment (J = 0). So the real crystal may well have no moments on Os, and no order of them. In our tests K₂OsBr₆ and Ba₂YIrO₆ kept their moments even with the coupling, though both are really non-magnetic (Warzanowski et al., doi:10.1103/PhysRevB.108.125120, 2023; and Hammerath et al., arXiv:1707.06027, 2017)."]}, "run_times": {"this_property": ["r²SCAN single point with electric field gradients, 2 runs (20 atoms, spin-polarised): 17 s (324 k-points) and 34 s (726 k-points) on 16 vCPUs (AMD EPYC).", "r²SCAN single point (20 atoms, 432 k-points, spin-polarised): 18 s on 16 vCPUs (AMD EPYC).", "Together these used 18 vCPU-minutes."]}}